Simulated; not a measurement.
{"material": "K(110) on Al-ended Nb₂AlC(0001) (211 MAX structure)", "family": "metal films on conducting carbides and nitrides", "design": {"metal": "K(110)", "substrate": "Nb2AlC(0001):Al"}, "interface": "K(110) on Al-ended Nb₂AlC(0001) (211 MAX structure)", "metal_structure": "bcc", "model": "A clean film on a clean face, at 0 K. It is strained to a common cell with at least six of its atoms to a layer, and never to a smaller one or a multiple of that, even where the two lattices match, so it usually meets the face at many different sites. The work of adhesion is the work to part them, or twice the metal's surface energy if that is less. The contact angle follows from it by the Young–Dupré equation.", "method": "r²SCAN+rVV10 with PAW at 450 eV, in the DFT code. The learned potential PET-MAD searched for the face's reconstruction and the film's placing, and DFT relaxed the lowest that it found, with the ceramic's lower half held and the film's outer layers rigid. There is no dipole correction. Each material's crystal and surface energy, and an insulator's band edges, were calculated once beforehand, and aren't among this design's timed runs.", "check_against_measurements": {"summary": "The work of adhesion was compared with published wetting, mostly read at second hand (Samsonov 1980, Xiao 1996, Nicholas 1998, Frage 2002, and others). Nearly all is of liquid drops, whose works were divided by 0.78, the median ratio of the liquids' measured tensions to the calculated surface energies. Only six pairs on these crystals were scored, too few for a verdict. Changes between Ag, Cu, Co and Ni on TiN were 0.89 J/m² off, against 1.68 for predicting none. The one change of substrate was 2.7 J/m² off, against a single doubtful angle for Co on ZrN, so the least change is supported only for a change of metal. On TiN and TiC, Ag, Cu, Co and Sn came out 0.5 to 1.2 J/m² too high. Pairs that reacted in the laboratory or were disputed were left out, though some are allowed here, such as Co on TiC. The angle was not scored, and the height is unchecked. Those six are all on the rock salt structure. Two that were found later, Cu on Mo₂C and Ag on Ti₂SnC, were missed by 0.1 and 0.2 J/m². The second was calculated to wet fully, so its value is just twice silver's surface energy. The other structures are unchecked, as are films of Sb, Bi and compounds.", "properties": {"work of adhesion": {"bar": "missed, with an error in a change of 1.30 J/m² where at most 0.45 was allowed, on 4 independent changes where 8 were needed", "least_change_taken_as_resolved": "1.5 J/m²"}}}, "warnings": ["This face's ending names its highest atoms, or an ionic crystal's highest cation, which needn't make up its whole outer plane."], "work_of_adhesion_J_per_m2": 0.26, "work_to_part_J_per_m2": 0.8, "work_to_part_before_sides_relax_J_per_m2": 0.83, "work_to_part_by_PET_MAD_J_per_m2": 0.66, "given_back_as_sides_relax_J_per_m2": {"film": 0.0, "ceramic": 0.02}, "contact_angle_degrees": 0, "metal_surface_energy_J_per_m2": 0.13, "ceramic_surface_energy_mean_of_both_faces_J_per_m2": 2.66, "first_layer_above_highest_ceramic_atom_angstrom": 3.05, "first_layer_to_nearest_ceramic_atom": {"K–Nb": {"least_angstrom": 5.31, "mean_angstrom": 5.47, "film_atoms": 6, "film_atoms_near_the_least": 6, "near_means_within_angstrom": 0.35}, "K–C": {"least_angstrom": 6.5, "mean_angstrom": 6.7, "film_atoms": 6, "film_atoms_near_the_least": 5, "near_means_within_angstrom": 0.35}, "K–Al": {"least_angstrom": 3.32, "mean_angstrom": 3.46, "film_atoms": 6, "film_atoms_near_the_least": 6, "near_means_within_angstrom": 0.35}}, "in_the_top_angstrom_of_a_cell_of_the_bare_face": "1 Al", "area_angstrom2": 124.8, "film_principal_strains": [0.0333, 0.0124], "angle_as_laid_between_film_shortest_in_plane_bond_and_face_shortest_repeat_degrees": 0.0, "k_mesh": [3, 2, 1], "crystals": ["Nb₂AlC is indexed in P63/mmc, with a = 3.099 Å, c = 13.924 Å, as DFT relaxed it. It started from the Materials Project's entry mp-996162, which PET-MAD relaxed first."], "structure_relaxed_by_PET_MAD": {"cell_angstrom": [[-9.297, 0.0, 0.0], [4.648, -13.419, 0.0], [0.0, 0.0, 36.97]], "elements": ["Nb", "Nb", "Nb", "Nb", "Nb", "Nb", "Nb", "Nb", "Nb", "Nb", "Nb", "Nb", "Nb", "Nb", "Nb", "C", "C", "C", "C", "C", "C", "C", "C", "C", "C", "C", "C", "C", "C", "C", "Nb", "Nb", "Nb", "Nb", "Nb", "Nb", "Nb", "Nb", "Nb", "Nb", "Nb", "Nb", "Nb", "Nb", "Nb", "Al", "Al", "Al", "Al", "Al", "Al", "Al", "Al", "Al", "Al", "Al", "Al", "Al", "Al", "Al", "Nb", "Nb", "Nb", "Nb", "Nb", "Nb", "Nb", "Nb", "Nb", "Nb", "Nb", "Nb", "Nb", "Nb", "Nb", "C", "C", "C", "C", "C", "C", "C", "C", "C", "C", "C", "C", "C", "C", "C", "Nb", "Nb", "Nb", "Nb", "Nb", "Nb", "Nb", "Nb", "Nb", "Nb", "Nb", "Nb", "Nb", "Nb", "Nb", "Al", "Al", "Al", "Al", "Al", "Al", "Al", "Al", "Al", "Al", "Al", "Al", "Al", "Al", "Al", "K", "K", "K", "K", "K", "K", "K", "K", "K", "K", "K", "K", "K", "K", "K", "K", "K", "K", "K", "K", "K", "K", "K", "K"], "positions_angstrom": [[-3.098, -8.944, 5.5], [-4.647, -6.26, 5.5], [-6.196, -3.577, 5.5], [-7.746, -0.893, 5.5], [0.001, -8.944, 5.5], [-1.548, -6.26, 5.5], [-3.098, -3.577, 5.5], [-4.647, -0.893, 5.5], [-1.548, -11.628, 5.5], [-6.196, -8.944, 5.5], [1.551, -6.26, 5.5], [0.001, -3.577, 5.5], [-1.548, -0.893, 5.5], [1.551, -11.628, 5.5], [-4.647, -11.628, 5.5], [-3.098, -10.733, 6.677], [-4.647, -8.05, 6.677], [-6.197, -5.366, 6.677], [-7.746, -2.682, 6.677], [0.001, -10.733, 6.677], [-1.548, -8.05, 6.677], [-3.098, -5.366, 6.677], [-4.647, -2.682, 6.677], [-1.548, -13.417, 6.677], [3.1, -10.733, 6.677], [1.55, -8.05, 6.677], [0.001, -5.366, 6.677], [-1.548, -2.682, 6.677], [1.55, -13.417, 6.677], [-4.647, -13.417, 6.677], [-1.549, -9.839, 7.939], [-3.098, -7.155, 7.939], [-4.648, -4.471, 7.939], [-6.198, -1.787, 7.939], [1.55, -9.839, 7.939], [0.0, -7.155, 7.939], [-1.549, -4.471, 7.939], [-3.098, -1.787, 7.939], [0.0, -12.522, 7.939], [-4.648, -9.839, 7.939], [-6.198, -7.155, 7.939], [-7.747, -4.471, 7.939], [0.0, -1.787, 7.939], [3.099, -12.522, 7.939], [-3.098, -12.522, 7.939], [-3.099, -8.946, 10.19], [-4.648, -6.262, 10.19], [-6.198, -3.578, 10.19], [-7.747, -0.895, 10.19], [-0.0, -8.946, 10.19], [-1.55, -6.262, 10.19], [-3.099, -3.578, 10.19], [-4.648, -0.895, 10.19], [-1.55, -11.63, 10.19], [3.099, -8.946, 10.19], [1.55, -6.262, 10.19], [0.0, -3.578, 10.19], [-1.55, -0.895, 10.19], [1.55, -11.63, 10.19], [-4.648, -11.63, 10.19], [-1.554, -9.838, 12.448], [-3.095, -7.156, 12.444], [-4.644, -4.47, 12.436], [-6.203, -1.79, 12.437], [1.549, -9.841, 12.438], [-0.007, -7.157, 12.441], [-1.551, -4.469, 12.445], [-3.095, -1.792, 12.438], [-0.002, -12.52, 12.434], [-4.646, -9.842, 12.445], [-6.197, -7.159, 12.433], [1.544, -4.467, 12.437], [-0.002, -1.786, 12.447], [3.105, -12.519, 12.441], [-3.105, -12.52, 12.445], [-3.106, -10.731, 13.71], [-4.645, -8.054, 13.695], [-6.199, -5.358, 13.677], [-7.752, -2.683, 13.699], [-0.002, -10.73, 13.694], [-1.55, -8.051, 13.707], [-3.09, -5.359, 13.702], [-4.646, -2.694, 13.691], [-6.207, 0.0, 13.687], [3.107, -10.736, 13.702], [1.544, -8.058, 13.687], [-0.01, -5.361, 13.695], [-1.55, -2.686, 13.707], [-3.096, 0.008, 13.682], [-9.293, 0.008, 13.709], [-3.1, -8.942, 14.947], [-4.649, -6.251, 14.906], [-6.198, -3.58, 14.932], [-7.744, -0.9, 14.939], [0.003, -8.952, 14.942], [-1.547, -6.264, 14.947], [-3.098, -3.579, 14.956], [-4.647, -0.899, 14.894], [-1.552, -11.634, 14.923], [-6.2, -8.948, 14.924], [1.55, -6.262, 14.896], [-0.0, -3.58, 14.947], [-1.553, -0.887, 14.922], [1.552, -11.623, 14.924], [-4.645, -11.628, 14.968], [-1.552, -9.913, 17.214], [-3.191, -7.101, 17.18], [-4.695, -4.495, 17.198], [-6.116, -1.758, 17.179], [1.564, -9.826, 17.22], [0.094, -7.14, 17.175], [-1.507, -4.513, 17.218], [-3.117, -1.708, 17.156], [0.009, -12.578, 17.092], [-4.662, -9.766, 17.213], [-6.196, -7.124, 17.078], [-7.73, -4.564, 17.176], [-0.078, -1.75, 17.196], [3.037, -12.527, 17.196], [-3.025, -12.58, 17.196], [-4.553, -11.713, 20.196], [-6.313, -7.432, 20.242], [-3.084, -16.173, 20.14], [-9.124, -11.976, 20.226], [-10.879, -7.768, 20.141], [-7.716, -16.714, 20.184], [-6.154, -14.192, 23.873], [-7.728, -9.719, 23.987], [-9.32, -5.257, 23.875], [-1.5, -14.153, 23.993], [-3.079, -9.691, 24.043], [-4.68, -5.248, 24.002], [-4.607, -11.965, 27.721], [-6.157, -7.492, 27.721], [-3.058, -16.438, 27.721], [-9.256, -11.965, 27.721], [-10.805, -7.492, 27.721], [-7.706, -16.438, 27.721], [-6.157, -14.202, 31.47], [-7.706, -9.729, 31.47], [-9.256, -5.256, 31.47], [-1.508, -14.202, 31.47], [-3.058, -9.729, 31.47], [-4.607, -5.256, 31.47]]}, "structure_relaxed_by_DFT": {"cell_angstrom": [[-9.297, 0.0, 0.0], [4.648, -13.419, 0.0], [0.0, 0.0, 36.97]], "elements": ["Nb", "Nb", "Nb", "Nb", "Nb", "Nb", "Nb", "Nb", "Nb", "Nb", "Nb", "Nb", "Nb", "Nb", "Nb", "C", "C", "C", "C", "C", "C", "C", "C", "C", "C", "C", "C", "C", "C", "C", "Nb", "Nb", "Nb", "Nb", "Nb", "Nb", "Nb", "Nb", "Nb", "Nb", "Nb", "Nb", "Nb", "Nb", "Nb", "Al", "Al", "Al", "Al", "Al", "Al", "Al", "Al", "Al", "Al", "Al", "Al", "Al", "Al", "Al", "Nb", "Nb", "Nb", "Nb", "Nb", "Nb", "Nb", "Nb", "Nb", "Nb", "Nb", "Nb", "Nb", "Nb", "Nb", "C", "C", "C", "C", "C", "C", "C", "C", "C", "C", "C", "C", "C", "C", "C", "Nb", "Nb", "Nb", "Nb", "Nb", "Nb", "Nb", "Nb", "Nb", "Nb", "Nb", "Nb", "Nb", "Nb", "Nb", "Al", "Al", "Al", "Al", "Al", "Al", "Al", "Al", "Al", "Al", "Al", "Al", "Al", "Al", "Al", "K", "K", "K", "K", "K", "K", "K", "K", "K", "K", "K", "K", "K", "K", "K", "K", "K", "K", "K", "K", "K", "K", "K", "K"], "positions_angstrom": [[-3.098, -8.944, 5.5], [-4.647, -6.26, 5.5], [-6.196, -3.577, 5.5], [-7.746, -0.893, 5.5], [0.001, -8.944, 5.5], [-1.548, -6.26, 5.5], [-3.098, -3.577, 5.5], [-4.647, -0.893, 5.5], [-1.548, -11.628, 5.5], [-6.196, -8.944, 5.5], [1.551, -6.26, 5.5], [0.001, -3.577, 5.5], [-1.548, -0.893, 5.5], [1.551, -11.628, 5.5], [-4.647, -11.628, 5.5], [-3.098, -10.733, 6.677], [-4.647, -8.05, 6.677], [-6.197, -5.366, 6.677], [-7.746, -2.682, 6.677], [0.001, -10.733, 6.677], [-1.548, -8.05, 6.677], [-3.098, -5.366, 6.677], [-4.647, -2.682, 6.677], [-1.548, -13.417, 6.677], [3.1, -10.733, 6.677], [1.55, -8.05, 6.677], [0.001, -5.366, 6.677], [-1.548, -2.682, 6.677], [1.55, -13.417, 6.677], [-4.647, -13.417, 6.677], [-1.549, -9.839, 7.939], [-3.098, -7.155, 7.939], [-4.648, -4.471, 7.939], [-6.198, -1.787, 7.939], [1.55, -9.839, 7.939], [0.0, -7.155, 7.939], [-1.549, -4.471, 7.939], [-3.098, -1.787, 7.939], [0.0, -12.522, 7.939], [-4.648, -9.839, 7.939], [-6.198, -7.155, 7.939], [-7.747, -4.471, 7.939], [0.0, -1.787, 7.939], [3.099, -12.522, 7.939], [-3.098, -12.522, 7.939], [-3.099, -8.946, 10.19], [-4.648, -6.262, 10.19], [-6.198, -3.578, 10.19], [-7.747, -0.895, 10.19], [0.0, -8.946, 10.19], [-1.55, -6.262, 10.19], [-3.099, -3.578, 10.19], [-4.648, -0.895, 10.19], [-1.55, -11.63, 10.19], [3.099, -8.946, 10.19], [1.55, -6.262, 10.19], [0.0, -3.578, 10.19], [-1.55, -0.895, 10.19], [1.55, -11.63, 10.19], [-4.648, -11.63, 10.19], [-1.556, -9.835, 12.428], [-3.094, -7.157, 12.426], [-4.643, -4.469, 12.414], [-6.207, -1.792, 12.417], [1.546, -9.841, 12.415], [-0.012, -7.157, 12.422], [-1.552, -4.47, 12.43], [-3.094, -1.795, 12.413], [-0.004, -12.52, 12.404], [-4.645, -9.842, 12.425], [-6.197, -7.16, 12.403], [1.541, -4.465, 12.417], [-0.002, -1.789, 12.43], [3.106, -12.52, 12.418], [-3.109, -12.521, 12.424], [-3.107, -10.731, 13.68], [-4.642, -8.056, 13.66], [-6.196, -5.359, 13.635], [-7.752, -2.687, 13.673], [-0.001, -10.733, 13.656], [-1.549, -8.055, 13.682], [-3.086, -5.362, 13.674], [-4.641, -2.697, 13.656], [-6.209, -0.006, 13.647], [3.111, -10.74, 13.666], [1.544, -8.064, 13.647], [-0.012, -5.361, 13.668], [-1.549, -2.689, 13.681], [-3.095, 0.008, 13.638], [-9.29, 0.005, 13.679], [-3.097, -8.945, 14.939], [-4.652, -6.255, 14.874], [-6.193, -3.58, 14.91], [-7.742, -0.903, 14.925], [0.004, -8.952, 14.926], [-1.542, -6.269, 14.936], [-3.095, -3.582, 14.944], [-4.641, -0.896, 14.854], [-1.545, -11.642, 14.888], [-6.196, -8.948, 14.893], [1.559, -6.268, 14.853], [0.005, -3.582, 14.94], [-1.555, -0.885, 14.896], [1.552, -11.626, 14.894], [-4.642, -11.631, 14.956], [-1.568, -9.981, 17.189], [-3.252, -7.061, 17.15], [-4.706, -4.511, 17.17], [-6.053, -1.744, 17.138], [1.585, -9.826, 17.18], [0.154, -7.138, 17.131], [-1.503, -4.542, 17.204], [-3.132, -1.677, 17.109], [0.002, -12.578, 17.036], [-4.686, -9.751, 17.192], [-6.203, -7.127, 17.03], [-7.713, -4.617, 17.12], [-0.144, -1.712, 17.174], [3.014, -12.516, 17.16], [-2.996, -12.601, 17.166], [-4.525, -11.78, 20.267], [-6.273, -7.437, 20.33], [-3.09, -16.21, 20.173], [-9.129, -11.944, 20.307], [-10.891, -7.693, 20.17], [-7.709, -16.613, 20.264], [-6.158, -14.188, 23.997], [-7.722, -9.721, 24.085], [-9.312, -5.254, 23.952], [-1.514, -14.181, 24.044], [-3.073, -9.696, 24.085], [-4.665, -5.238, 24.072], [-4.609, -11.965, 27.749], [-6.158, -7.492, 27.749], [-3.059, -16.438, 27.749], [-9.257, -11.965, 27.749], [-10.807, -7.492, 27.749], [-7.708, -16.438, 27.749], [-6.158, -14.201, 31.498], [-7.708, -9.728, 31.498], [-9.257, -5.255, 31.498], [-1.51, -14.201, 31.498], [-3.059, -9.728, 31.498], [-4.609, -5.255, 31.498]]}, "work_of_adhesion_is_capped": "The calculated work to part is larger than the metal's own work of cohesion, so the work of adhesion is the latter. The work to part is the interface's, and a margin of under about 0.1 J/m² doesn't settle which would break first.", "run_times": ["search of a film's placings with PET-MAD (144 atoms): 46 s on 16 vCPUs (Intel Xeon).", "r²SCAN+rVV10 relaxation of a slab, 5 runs (24 to 144 atoms): 22 to 266 s each on 16 vCPUs (AMD EPYC, Intel Xeon)."]}